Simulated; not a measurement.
{"material": "amorphous B₅₁Si₄₉ oxynitride with 22% N", "family": "silicate glasses and oxynitrides", "design": {"base": "Si", "second": "B", "second_percent": 51, "third": null, "third_percent": 0, "fourth": null, "fourth_percent": 0, "nitrogen": 22}, "nominal_atomic_percent": {"B": 19.83, "N": 13.45, "O": 47.67, "Si": 19.05}, "method": "One cell of this glass, which learned potentials quenched from the melt and DFT then relaxed. One cell's values scatter about the glass's. Springs kept the hot anions from pairing. So fast a quench leaves more disorder than a real glass has, and the composition may really crystallise or unmix. VASP then calculated the cells in r²SCAN+rVV10 at one k-point, without spin. A cell counts as relaxed if no force is over 0.15 eV/Å. A learned potential proposes how the ions follow a strain or a field, and directions in which it slides are pinned. That can leave one cell's modulus a fifth too high. The moduli are Voigt's averages, an upper bound. Neighbours are counted within 1.32 times the cation's usual distance to its three nearest anions, and their means are over the cations. The mean bond length averages each kind of bond's median. The formation energy is from the elements' crystals and molecules, whose runs had their own cutoff and k-meshes, with no correction. The electrons' responses are plain r²SCAN's. The spectrum is of independent electrons on a finer mesh, with the empty bands raised by HSE06's shift. Tauc's line is fitted where α is 30,000 to 100,000 per cm, and no gap is given where it ends well below the cells' lowest transitions. The index is at 633 nm, from ε∞ in a finite field, with that spectrum's dispersion.", "check_against_measurements": {"summary": "Against measurements on dense films and bulk glasses of oxides and oxynitrides, this method's mean error, and its root-mean-square error in a change, were: density 1% low and 5% (45 cases); Young's modulus 18% low and 21% (29 cases); index 1% high and 3% (34 cases); dielectric constant κ 3% low and 37% (76 cases); Tauc gap 13% low and 23% (31 cases, and 1 with no value). Over amorphous materials of all sorts, they were 1% high and 2% for 50 bond lengths, and 1% high and 13% for 53 coordination numbers. No formation energy or thermal conductivity was compared.", "properties": {"density": {"bar": "met", "least_change_taken_as_resolved": "12%"}, "Young's modulus": {"bar": "missed, with an error in a change of 21% (23% among films), against a bar of 11% and 64% for predicting no change", "least_change_taken_as_resolved": "26%"}, "refractive index": {"bar": "missed, with an error in a change of 4.1% among films, against a bar of 3.5% and 19% for predicting no change", "least_change_taken_as_resolved": "7%"}, "dielectric constant κ": {"bar": "missed, with an error in a change of 37% (45% among films), against a bar of 15% and 90% for predicting no change", "least_change_taken_as_resolved": "57%"}, "Tauc gap": {"bar": "missed, with an error in a change of 23%, against a bar of 9% and 39% for predicting no change", "least_change_taken_as_resolved": "26%"}, "mean bond length": {"bar": "missed, with an error in a change of 2.7% among films, against a bar of 2% and 22% for predicting no change", "least_change_taken_as_resolved": "4%"}, "mean coordination number": {"bar": "missed, with an error in a change of 13% (15% among films), against a bar of 10% and 69% for predicting no change", "least_change_taken_as_resolved": "17%"}}}, "caution": "Some of these results are doubtful; see the notes after them.", "atoms_in_the_cell": {"B": 19, "N": 13, "O": 47, "Si": 19}, "density_g_per_cm3": 2.11, "youngs_modulus_gpa": 65.992, "mean_coordination": 3.5, "mean_bond_length_angstrom": 1.542, "formation_energy_ev_per_atom": -2.312, "static_dielectric_constant": 4.066, "refractive_index": 1.545, "tauc_gap_ev": 5.829, "bulk_modulus_gpa": 48.688, "shear_modulus_gpa": 25.897, "electronic_dielectric_constant": 2.352, "hse06_gap_between_levels_at_gamma_ev": 4.403, "failures": [], "structure_from_the_learned_potential": {"cubic_cell_side_angstrom": 10.991, "positions_angstrom": {"B": [[1.591, 1.257, 10.533], [5.287, 6.697, 1.678], [2.007, 10.935, 1.849], [3.794, 7.359, 6.05], [10.113, 10.955, 5.837], [7.34, 9.203, 9.096], [6.46, 10.909, 4.844], [8.325, 0.151, 7.794], [0.674, 7.348, 7.913], [5.175, 8.289, 8.046], [1.776, 2.879, 6.487], [9.957, 6.491, 6.41], [4.584, 7.874, 10.578], [7.327, 1.454, 0.487], [0.871, 9.568, 6.575], [2.363, 0.596, 5.886], [3.873, 1.386, 8.908], [2.519, 5.24, 5.939], [6.82, 8.443, 0.574]], "N": [[10.355, 0.926, 4.771], [7.543, 1.332, 7.991], [4.65, 8.307, 6.71], [2.461, 1.354, 9.342], [3.918, 6.51, 2.201], [0.238, 1.731, 10.478], [1.712, 10.722, 6.884], [5.236, 10.099, 4.321], [1.443, 7.001, 9.104], [4.331, 8.023, 9.187], [6.999, 1.094, 4.406], [5.59, 7.612, 0.539], [2.169, 5.347, 4.472]], "O": [[2.066, 0.571, 0.635], [2.687, 1.906, 6.218], [9.65, 3.078, 8.479], [10.901, 3.629, 4.299], [3.181, 10.39, 2.322], [9.662, 3.428, 0.118], [7.076, 3.662, 8.186], [10.513, 6.702, 7.657], [7.34, 9.02, 10.457], [4.808, 2.35, 8.869], [1.356, 7.48, 1.816], [3.704, 7.495, 4.68], [8.276, 10.017, 8.568], [4.093, 0.158, 8.238], [7.587, 5.387, 4.292], [9.325, 10.226, 2.889], [3.19, 7.96, 0.086], [4.588, 1.432, 3.166], [7.355, 8.706, 1.795], [10.185, 1.707, 2.208], [6.658, 2.149, 10.515], [2.751, 0.103, 4.714], [2.306, 5.57, 0.2], [0.868, 10.791, 2.604], [10.763, 5.998, 5.431], [6.289, 5.961, 2.181], [8.915, 3.042, 6.041], [6.749, 1.208, 1.672], [2.216, 4.165, 6.679], [1.209, 8.341, 7.121], [10.846, 5.708, 2.809], [9.404, 0.319, 6.929], [6.395, 3.397, 2.972], [6.906, 10.035, 5.906], [9.817, 7.981, 1.579], [10.786, 6.125, 0.151], [8.745, 7.838, 3.879], [6.418, 7.577, 4.964], [10.742, 9.699, 5.818], [8.616, 1.004, 0.231], [2.049, 9.629, 9.32], [0.454, 2.6, 6.574], [6.488, 8.561, 8.244], [0.712, 4.323, 9.449], [3.203, 6.246, 6.615], [4.877, 5.136, 4.246], [8.648, 6.762, 6.247]], "Si": [[1.02, 5.706, 10.171], [3.98, 10.986, 3.624], [6.212, 1.767, 3.12], [10.324, 2.554, 5.382], [10.586, 3.188, 9.755], [5.732, 8.961, 5.478], [8.351, 2.81, 7.547], [2.649, 6.814, 1.181], [9.914, 1.878, 0.637], [6.444, 2.308, 8.923], [10.439, 0.393, 3.131], [2.464, 10.9, 8.398], [8.788, 8.754, 2.556], [0.439, 5.159, 4.218], [6.293, 4.897, 3.455], [3.618, 6.08, 3.853], [2.629, 8.154, 9.436], [7.857, 6.894, 4.835], [10.865, 6.795, 1.622]]}}, "structure_relaxed_by_dft": {"cubic_cell_side_angstrom": 10.961, "positions_angstrom": {"B": [[1.59, 1.267, 10.485], [5.262, 6.695, 1.687], [2.022, 10.902, 1.812], [3.774, 7.352, 6.059], [10.103, 10.897, 5.807], [7.317, 9.184, 9.091], [6.445, 10.918, 4.863], [8.306, 0.143, 7.755], [0.711, 7.297, 7.881], [5.161, 8.278, 8.042], [1.774, 2.854, 6.493], [9.929, 6.446, 6.4], [4.556, 7.889, 10.57], [7.298, 1.418, 0.475], [0.905, 9.512, 6.532], [2.369, 0.596, 5.853], [3.858, 1.391, 8.855], [2.507, 5.225, 5.939], [6.769, 8.449, 0.6]], "N": [[10.34, 0.9, 4.741], [7.527, 1.332, 7.933], [4.622, 8.306, 6.715], [2.441, 1.375, 9.279], [3.895, 6.524, 2.215], [0.235, 1.722, 10.438], [1.74, 10.669, 6.836], [5.215, 10.096, 4.336], [1.461, 6.967, 9.081], [4.312, 8.042, 9.181], [6.974, 1.127, 4.429], [5.552, 7.62, 0.562], [2.162, 5.342, 4.474]], "O": [[2.109, 0.604, 0.616], [2.704, 1.898, 6.215], [9.627, 3.09, 8.439], [10.918, 3.577, 4.285], [3.186, 10.336, 2.294], [9.63, 3.431, 0.109], [7.063, 3.66, 8.167], [10.515, 6.658, 7.631], [7.287, 9.055, 10.459], [4.794, 2.352, 8.779], [1.31, 7.47, 1.823], [3.691, 7.493, 4.687], [8.248, 9.999, 8.554], [4.087, 0.136, 8.224], [7.568, 5.374, 4.293], [9.314, 10.183, 2.866], [3.151, 7.976, 0.109], [4.578, 1.431, 3.131], [7.299, 8.706, 1.829], [10.142, 1.708, 2.192], [6.592, 2.079, 10.469], [2.714, 0.139, 4.649], [2.306, 5.566, 0.228], [0.865, 10.755, 2.538], [10.699, 5.938, 5.405], [6.269, 5.95, 2.17], [8.904, 3.045, 6.005], [6.76, 1.181, 1.678], [2.168, 4.155, 6.674], [1.259, 8.291, 7.09], [10.81, 5.653, 2.788], [9.404, 0.304, 6.906], [6.394, 3.39, 2.935], [6.885, 10.032, 5.928], [9.726, 7.911, 1.568], [10.752, 6.091, 0.134], [8.726, 7.827, 3.9], [6.397, 7.573, 4.973], [10.733, 9.64, 5.789], [8.593, 0.997, 0.191], [2.002, 9.618, 9.305], [0.455, 2.533, 6.572], [6.483, 8.517, 8.234], [0.735, 4.299, 9.418], [3.2, 6.224, 6.619], [4.872, 5.122, 4.237], [8.619, 6.743, 6.261]], "Si": [[1.039, 5.68, 10.149], [3.967, 10.956, 3.599], [6.208, 1.763, 3.116], [10.311, 2.521, 5.364], [10.56, 3.181, 9.716], [5.706, 8.956, 5.489], [8.332, 2.811, 7.506], [2.626, 6.825, 1.204], [9.879, 1.876, 0.619], [6.425, 2.292, 8.875], [10.419, 0.385, 3.099], [2.451, 10.867, 8.366], [8.743, 8.721, 2.56], [0.445, 5.121, 4.201], [6.283, 4.883, 3.438], [3.611, 6.075, 3.857], [2.613, 8.151, 9.419], [7.83, 6.878, 4.847], [10.806, 6.752, 1.611]]}}, "notes_on_the_results": {"known_limit": "Over the 6 cells of amorphous B₅₁Si₄₉ oxynitride with 22% N, 9 of the 119 B atoms have only two neighbours. The learned potential's fast quench often leaves such atoms, so boron's coordination here, and the properties that depend on it, needn't be a real glass's."}, "run_times": ["melt and quench on the learned potential PET-MAD-S 1.6 (with VASP's single points, to correct its pressure), 6 runs (98 to 103 atoms): 6,085 to 7,356 s each on 4 vCPUs (AMD EPYC).", "r²SCAN+rVV10 relaxation in VASP, 6 runs (98 to 103 atoms): 308 to 884 s each on 16 vCPUs (AMD EPYC).", "r²SCAN response to a field in VASP, 4 runs (98 to 100 atoms): 749 to 1,493 s each on 16 vCPUs (AMD EPYC, Intel Xeon).", "r²SCAN+rVV10 force constants in VASP, 4 runs (98 to 100 atoms): 429 to 556 s each on 16 vCPUs (AMD EPYC, Intel Xeon).", "r²SCAN+rVV10 elastic constants in VASP, 6 runs (98 to 103 atoms): 616 to 1,135 s each on 16 vCPUs (AMD EPYC, Intel Xeon).", "HSE06 levels in VASP, 4 runs (98 to 100 atoms): 65 to 125 s each on 16 vCPUs (AMD EPYC, Intel Xeon).", "r²SCAN optical spectrum in VASP, 4 runs (98 to 100 atoms): 358 to 553 s each on 16 vCPUs (AMD EPYC, Intel Xeon)."]}